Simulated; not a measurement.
{"molecule": "Nb(NtBu)H3", "what": "How (tert-butylimido)trihydridoniobium ionises, takes up an electron and breaks into ions, in the gas", "formula": "C4H12NNb", "ligands": {"NtBu": "tert-butylimido"}, "about": "Each species is calculated as one molecule in vacuum, in its lowest form found. Molecules are chosen to fill series, and some have never been made.", "series": ["The ions of M(NtBu)H3, in the gas", "The ions of Nb(NtBu)X3, in the gas", "The ions of Nb(NtBu)Hₙ, in the gas", "Ions by the loss of NtBu from M(NtBu)H3, in the gas", "Ions by the loss of NtBu from Nb(NtBu)X3, in the gas", "Ions by the loss of NtBu from Nb(NtBu)Hₙ, in the gas", "Ions by the loss of H from M(NtBu)H3, in the gas", "Ions by the loss of X from Nb(NtBu)X3, in the gas", "Ions by the loss of H from Nb(NtBu)Hₙ, in the gas"], "method": {"program": "PySCF 2.15.1, with density fitting. Our own code converges most of its orbitals, by direct minimisation, moves the atoms, and does some of its sums in a faster order.", "structures": "Relaxed in ωB97X-D3(BJ) and def2-TZVP (def2-SVP on C and H past 12 atoms), with core potentials beyond Kr, and with diffuse s and p functions for an anion. Differences of its forces gave the harmonic vibrations. Hirshfeld's charges and spins rest on spherical, spin-restricted Hartree–Fock atoms in their ground configurations, with fractional fillings.", "search": "A neutral's shapes, conformers and spins were searched with the learned potential OrbMol-v2, and then with DFT. Each ion was relaxed in its likely spins, first in def2-SVP, from the neutral's structure, from forms that the potential proposed and, with up to 8 atoms, from stretched and bent ones. It's the lowest form that any start reached, even if its bonds changed. Other isomers weren't searched for, and may lie lower.", "energies": "Differences of single points on those structures, with all electrons and scalar relativity (X2C), in x2c-TZVPPall with diffuse s, p and d functions (on H, x2c-TZVPall with a diffuse s). Each electronic state is the lowest found in ωB97X-D3(BJ), and the other methods start from it. Open shells are unrestricted, and so is a singlet where that was found to lower it. The main method is ωB97M-V, whose VV10 term is added after convergence, and B2GP-PLYP is a double hybrid. Each species has the spin that is lowest in ωB97M-V, unless all three other functionals put another lower. PBE0, and r²SCAN more so, tend to spread a hole or an extra electron too widely, which makes such ions too stable. An anion counts only if it holds its electron, in ωB97M-V and at its own structure, since the energy of one that doesn't depends on the basis.", "CCSD(T)": "On BHandHLYP's determinant of the same state, in x2c-QZVPPall with diffuse s to f functions (on H, x2c-TZVPPall with diffuse s and p). The empty orbitals are cut to the natural ones with fillings over about 10⁻⁴, and MP2 adds the rest. The valence is correlated, with the outer core of groups 1 to 12 and the filled d shell of groups 13 and 14. It isn't extrapolated to a complete basis.", "shared_terms": "Every method's value includes the same spin–orbit shift, from two-component X2C with Boettger's screening, in a split-valence basis, with 30% exact and 70% non-collinear Slater exchange, whose spin part is scaled where a transition metal's spin would otherwise change. In tests that scaling itself lowered a state by up to 0.14 eV (2% of an ionisation energy), and which states had it isn't recorded. The shift can also miss much of a degenerate level's lowering, which matters most in small radicals of heavy metals. Adiabatic values and thresholds are for 0 K, with the same unscaled zero-point energies. Vertical ones have none. An affinity is positive where the anion lies below the neutral.", "neutrals_whose_search_was_refined_in_PBE0-D3(BJ)_in_dft": ["Nb(NtBu)H3", "Nb(NtBu)H2"]}, "checks_against_measurements": ["On 24 measured vertical ionisation energies of transition metals' compounds (d⁰ and d¹⁰ halides and oxides, metallocenes and two carbonyls), ωB97M-V is off by a mean of 0.22 eV (2.3%), which passes the limit of 5% that was set beforehand, as do its trends. It had no case like this one, so this counts as unchecked.", "On 23 measured adiabatic ionisation energies of transition metals' compounds (small oxides, carbonyls, Cp compounds and three monofluorides), ωB97M-V is off by a mean of 0.22 eV (2.9%), which passes the limit of 5% that was set beforehand, as do its trends. It had no case like this one, so this counts as unchecked.", "On 36 measured adiabatic electron affinities of transition metals' compounds (mostly oxides and carbonyls, with only two halides), ωB97M-V is off by a mean of 0.20 eV (9.8%), which passes the limit of 12% that was set beforehand, as do its trends. It had no case like this one, so this counts as unchecked.", "On 14 measured vertical detachment energies (two thirds of them of metal halides' closed-shell anions), ωB97M-V is off by a mean of 0.13 eV (2.7%), but that is too few to judge. It gave no value for 1 more. Its mean signed error is -2.0%, and its largest is 0.22 eV. Its differences between related molecules are 17% off, and 5 of the 5 that are clearly not zero have the right sign. The other methods' mean errors are PBE0-D3(BJ) 11.1% on 14, r²SCAN-D4 15.0% on 14, B2GP-PLYP-D3(BJ) 5.4% on 14, CCSD(T) 1.2% on 14.", "On 16 measured thresholds of dissociative ionisation (of halomethanes, three hydrides and three carbonyls), ωB97M-V is off by a mean of 0.25 eV (2.1%), which passes the limit of 3% that was set beforehand, as do its trends. It had no case like this one, so this counts as unchecked.", "Vertical affinities and the other thresholds have no check of their own."], "check_of_the_search": "120 of these molecules, of up to 25 atoms, were drawn at random and calculated again from other starts, with twice the search. Of 63 main-group ones, 59 kept their ionisation energies and adiabatic affinity within 0.05 eV (about 0.5% of an ionisation energy), and in 1 a value changed by over 0.2 eV or only one search found the ion. Of 57 with a transition metal, 54 kept their ionisation energies and adiabatic affinity within 0.05 eV (about 0.5% of an ionisation energy), and in none a value changed by over 0.2 eV or only one search found the ion.", "check_in_a_second_code": "Psi4 1.11 repeated ωB97M-V's single points for 56 small molecules drawn at random, from its own first guess and with no search for the electronic state. Of 99 adiabatic ionisation energies and affinities, 88 agree within 0.02 eV (about 0.2% of an ionisation energy, or 1% of an affinity), and 9 differ by over 0.1 eV. In 8 of those Psi4's total energies are the higher, as they would be if it stopped in a higher state. The median difference is 0.3 meV. ", "doubts": ["Some of these results are doubtful; see the notes after them."], "ionisation": {"vertical_ionisation_energy": {"eV": {"ωB97M-V": 9.74, "PBE0-D3(BJ)": 9.56, "r²SCAN-D4": 9.44, "B2GP-PLYP-D3(BJ)": 10.09, "CCSD(T)": 10.03}, "agreement": "They agree on its sign, and span 0.65 eV (7% of ωB97M-V's).", "of_which_eV": {"spin–orbit": -0.01}}, "adiabatic_ionisation_energy": {"the_ion_is": "rearranged", "eV": {"ωB97M-V": 7.46, "PBE0-D3(BJ)": 7.41, "r²SCAN-D4": 7.56, "B2GP-PLYP-D3(BJ)": 7.79, "CCSD(T)": 7.78}, "agreement": "They agree on its sign, and span 0.38 eV (5% of ωB97M-V's).", "of_which_eV": {"zero-point": 0.12, "spin–orbit": 0.0}}, "the_ion's_relaxation_from_the_neutral's_structure_in_ωB97M-V_eV": -2.42, "the_orbital_that_is_emptied_in_ωB97M-V": {"percent_on": {"N 2p": 50, "Nb 4d": 24, "C 2p": 15, "H 1s": 7}, "rms_radius_Å": 1.7, "without_that_electron_it_is_a": "doublet"}, "notes": ["Nb(NtBu)H3⁺ has 1 new Nb–C contact at a bonding distance (2.50 Å) and 1 new N–H contact at a bonding distance (1.02 Å).", "A spectrum is unlikely to show the adiabatic value, since that form is so unlike the neutral, and a barrier may lie between them.", "In the search's def2-SVP, the lowest form with the neutral's bonds is a doublet 2.0 eV higher, which may not be a minimum."]}, "attachment": {"vertical_electron_affinity": {"eV": {"ωB97M-V": 0.59, "PBE0-D3(BJ)": 0.53, "r²SCAN-D4": 0.52, "B2GP-PLYP-D3(BJ)": 0.37, "CCSD(T)": 0.51}, "agreement": "They agree on its sign, and span 0.22 eV (37% of ωB97M-V's).", "of_which_eV": {"spin–orbit": 0.0}}, "adiabatic_electron_affinity": {"eV": {"ωB97M-V": 1.11, "PBE0-D3(BJ)": 0.99, "r²SCAN-D4": 0.97, "B2GP-PLYP-D3(BJ)": 0.84, "CCSD(T)": 1.01}, "agreement": "They agree on its sign, and span 0.27 eV (24% of ωB97M-V's).", "of_which_eV": {"zero-point": 0.15, "spin–orbit": 0.0}}, "anion's_vertical_detachment_energy": {"eV": {"ωB97M-V": 1.45, "PBE0-D3(BJ)": 1.36, "r²SCAN-D4": 1.31, "B2GP-PLYP-D3(BJ)": 1.18, "CCSD(T)": 1.31}, "agreement": "They agree on its sign, and span 0.27 eV (19% of ωB97M-V's).", "of_which_eV": {"spin–orbit": 0.0}}, "the_ion's_relaxation_from_the_neutral's_structure_in_ωB97M-V_eV": -0.37, "the_extra_electron's_orbital_in_the_relaxed_anion_in_ωB97M-V": {"percent_on": {"Nb 4d": 84, "H 1s": 7, "beyond the free atoms' filled and partly filled shells": 4}, "rms_radius_Å": 1.5, "without_that_electron_it_is_a": "singlet"}}, "breaking": {"a_threshold_is": "The least energy that an electron has to bring, for two parts at rest in their lowest forms. An ion can appear later than that, since no barrier or rate of breaking is calculated, and attachment happens only at the molecule's resonances, which aren't calculated either. A negative threshold means that the step gives out energy. To break a bond into neutrals or an ion pair, an electron usually has to excite the molecule first, which can take several eV more than the energy given. Only the breaks that are listed were calculated, and another, such as one within a ligand or the loss of H2 or HX, may need less.", "breaks": [{"parts": [{"species": "NbH3", "name": "niobium trihydride", "spins": {"NbH3": "triplet", "NbH3⁺": "doublet", "NbH3⁻": "quartet"}, "in_ωB97M-V_eV": {"adiabatic ionisation energy": 8.01, "adiabatic electron affinity": 1.32}}, {"species": "NtBu", "name": "tert-butylnitrene", "spins": {"NtBu": "triplet", "NtBu⁺": "doublet", "NtBu⁻": "doublet"}, "in_ωB97M-V_eV": {"adiabatic ionisation energy, to NtBu⁺ (rearranged)": 6.0, "adiabatic electron affinity": 0.28}, "notes": ["NtBu⁺ has 1 stretched or broken C–C bond (2.60 Å) and 1 new C–N contact at a bonding distance (1.42 Å)."]}], "thresholds": [{"bond dissociation energy at 0 K": "Nb(NtBu)H3 → NbH3 + NtBu", "eV": {"ωB97M-V": 5.77, "PBE0-D3(BJ)": 5.78, "r²SCAN-D4": 5.85, "B2GP-PLYP-D3(BJ)": 6.4, "CCSD(T)": 6.34}, "agreement": "They agree on its sign, and span 0.63 eV (11% of ωB97M-V's).", "of_which_eV": {"zero-point": -0.22, "spin–orbit": -0.03}}, {"dissociative ionisation": "e⁻ + Nb(NtBu)H3 → NbH3⁺ + NtBu + 2 e⁻", "eV": {"ωB97M-V": 13.78, "PBE0-D3(BJ)": 13.84, "r²SCAN-D4": 13.97, "B2GP-PLYP-D3(BJ)": 14.4, "CCSD(T)": 14.33}, "agreement": "They agree on its sign, and span 0.62 eV (4% of ωB97M-V's).", "of_which_eV": {"zero-point": -0.17, "spin–orbit": -0.01}, "dissociation_energy_of_Nb(NtBu)H3⁺_into_these_in_ωB97M-V_eV": 6.32}, {"dissociative ionisation": "e⁻ + Nb(NtBu)H3 → NbH3 + NtBu⁺ (rearranged) + 2 e⁻", "eV": {"ωB97M-V": 11.77, "PBE0-D3(BJ)": 11.7, "r²SCAN-D4": 11.75, "B2GP-PLYP-D3(BJ)": 12.41, "CCSD(T)": 12.48}, "agreement": "They agree on its sign, and span 0.78 eV (7% of ωB97M-V's).", "of_which_eV": {"zero-point": -0.22, "spin–orbit": -0.03}, "dissociation_energy_of_Nb(NtBu)H3⁺_into_these_in_ωB97M-V_eV": 4.31}, {"dissociative attachment": "e⁻ + Nb(NtBu)H3 → NbH3⁻ + NtBu", "eV": {"ωB97M-V": 4.45, "PBE0-D3(BJ)": 4.39, "r²SCAN-D4": 4.4, "B2GP-PLYP-D3(BJ)": 5.13, "CCSD(T)": 4.95}, "agreement": "They agree on its sign, and span 0.74 eV (17% of ωB97M-V's).", "of_which_eV": {"zero-point": -0.28, "spin–orbit": 0.0}, "dissociation_energy_of_Nb(NtBu)H3⁻_into_these_in_ωB97M-V_eV": 5.56}, {"dissociative attachment": "e⁻ + Nb(NtBu)H3 → NbH3 + NtBu⁻", "eV": {"ωB97M-V": 5.49, "PBE0-D3(BJ)": 5.57, "r²SCAN-D4": 5.56, "B2GP-PLYP-D3(BJ)": 6.16, "CCSD(T)": 6.01}, "agreement": "They agree on its sign, and span 0.67 eV (12% of ωB97M-V's).", "of_which_eV": {"zero-point": -0.3, "spin–orbit": -0.03}, "dissociation_energy_of_Nb(NtBu)H3⁻_into_these_in_ωB97M-V_eV": 6.6}, {"ion pair": "e⁻ + Nb(NtBu)H3 → NbH3⁻ + NtBu⁺ (rearranged) + e⁻", "eV": {"ωB97M-V": 10.45, "PBE0-D3(BJ)": 10.31, "r²SCAN-D4": 10.31, "B2GP-PLYP-D3(BJ)": 11.13, "CCSD(T)": 11.1}, "agreement": "They agree on its sign, and span 0.82 eV (8% of ωB97M-V's).", "of_which_eV": {"zero-point": -0.28, "spin–orbit": 0.0}}]}, {"parts": [{"species": "Nb(NtBu)H2", "name": "(tert-butylimido)dihydridoniobium", "spins": {"Nb(NtBu)H2": "doublet", "Nb(NtBu)H2⁺": "triplet", "Nb(NtBu)H2⁻": "triplet"}, "in_ωB97M-V_eV": {"adiabatic ionisation energy, to Nb(NtBu)H2⁺ (rearranged)": 6.86, "adiabatic electron affinity": 1.14}, "notes": ["Nb(NtBu)H2⁺ has 1 new Nb–C contact at a bonding distance (2.51 Å), 1 new Nb–H contact at a bonding distance (2.14 Å) and 1 new N–H contact at a bonding distance (1.02 Å).", "In the search's def2-SVP, the lowest form with the neutral's bonds is a singlet 0.2 eV higher, which may not be a minimum."]}, {"species": "H", "name": "hydrogen atom", "spins": {"H": "doublet", "H⁺": "singlet", "H⁻": "singlet"}, "in_ωB97M-V_eV": {"adiabatic ionisation energy": 13.45, "adiabatic electron affinity": 0.76}}], "thresholds": [{"bond dissociation energy at 0 K": "Nb(NtBu)H3 → Nb(NtBu)H2 + H", "eV": {"ωB97M-V": 3.02, "PBE0-D3(BJ)": 2.91, "r²SCAN-D4": 2.98, "B2GP-PLYP-D3(BJ)": 3.03, "CCSD(T)": 3.08}, "agreement": "They agree on its sign, and span 0.17 eV (6% of ωB97M-V's).", "of_which_eV": {"zero-point": -0.21, "spin–orbit": 0.0}}, {"dissociative ionisation": "e⁻ + Nb(NtBu)H3 → Nb(NtBu)H2⁺ (rearranged) + H + 2 e⁻", "eV": {"ωB97M-V": 9.89, "PBE0-D3(BJ)": 9.74, "r²SCAN-D4": 9.99, "B2GP-PLYP-D3(BJ)": 10.22, "CCSD(T)": 10.28}, "agreement": "They agree on its sign, and span 0.54 eV (5% of ωB97M-V's).", "of_which_eV": {"zero-point": -0.06, "spin–orbit": 0.0}, "dissociation_energy_of_Nb(NtBu)H3⁺_into_these_in_ωB97M-V_eV": 2.43}, {"dissociative ionisation": "e⁻ + Nb(NtBu)H3 → Nb(NtBu)H2 + H⁺ + 2 e⁻", "eV": {"ωB97M-V": 16.47, "PBE0-D3(BJ)": 16.55, "r²SCAN-D4": 16.58, "B2GP-PLYP-D3(BJ)": 16.61, "CCSD(T)": 16.68}, "agreement": "They agree on its sign, and span 0.21 eV (1% of ωB97M-V's).", "of_which_eV": {"zero-point": -0.21, "spin–orbit": 0.0}, "dissociation_energy_of_Nb(NtBu)H3⁺_into_these_in_ωB97M-V_eV": 9.02}, {"dissociative attachment": "e⁻ + Nb(NtBu)H3 → Nb(NtBu)H2⁻ + H", "eV": {"ωB97M-V": 1.88, "PBE0-D3(BJ)": 1.85, "r²SCAN-D4": 1.95, "B2GP-PLYP-D3(BJ)": 2.12, "CCSD(T)": 2.01}, "agreement": "They agree on its sign, and span 0.27 eV (14% of ωB97M-V's).", "of_which_eV": {"zero-point": -0.33, "spin–orbit": 0.0}, "dissociation_energy_of_Nb(NtBu)H3⁻_into_these_in_ωB97M-V_eV": 3.0}, {"dissociative attachment": "e⁻ + Nb(NtBu)H3 → Nb(NtBu)H2 + H⁻", "eV": {"ωB97M-V": 2.26, "PBE0-D3(BJ)": 2.33, "r²SCAN-D4": 2.3, "B2GP-PLYP-D3(BJ)": 2.52, "CCSD(T)": 2.36}, "agreement": "They agree on its sign, and span 0.26 eV (12% of ωB97M-V's).", "of_which_eV": {"zero-point": -0.21, "spin–orbit": 0.0}, "dissociation_energy_of_Nb(NtBu)H3⁻_into_these_in_ωB97M-V_eV": 3.37}, {"ion pair": "e⁻ + Nb(NtBu)H3 → Nb(NtBu)H2⁺ (rearranged) + H⁻ + e⁻", "eV": {"ωB97M-V": 9.12, "PBE0-D3(BJ)": 9.16, "r²SCAN-D4": 9.31, "B2GP-PLYP-D3(BJ)": 9.71, "CCSD(T)": 9.56}, "agreement": "They agree on its sign, and span 0.59 eV (6% of ωB97M-V's).", "of_which_eV": {"zero-point": -0.06, "spin–orbit": 0.0}}]}], "notes": ["In ωB97M-V the lowest dissociative ionisation here is e⁻ + Nb(NtBu)H3 → Nb(NtBu)H2⁺ (rearranged) + H + 2 e⁻, at 9.89 eV. It's the lowest in the other methods too.", "Of the thresholds given, the lowest whose ion keeps its own bonds is e⁻ + Nb(NtBu)H3 → NbH3⁺ + NtBu + 2 e⁻, at 13.78 eV.", "In ωB97M-V the lowest dissociative attachment here is e⁻ + Nb(NtBu)H3 → Nb(NtBu)H2⁻ + H, at 1.88 eV. It's the lowest in the other methods too."]}, "structures": [{"species": "Nb(NtBu)H3", "spin": "singlet", "in_ωB97X-D3(BJ)": {"parts": [{"part": "Nb", "count": 1, "Hirshfeld_charge_e": 0.69}, {"part": "NtBu", "count": 1, "distances_Å": {"Nb–N": 1.712}, "Hirshfeld_charge_e": -0.16}, {"part": "H", "count": 3, "distances_Å": {"Nb–H": 1.784}, "Hirshfeld_charge_e": -0.18}], "angles_degrees": {"H–Nb–H": [116], "H–Nb–N": [101]}, "zero_point_energy_eV": 3.993, "atoms_Å": "Nb 0.000 0.000 0.000; C -1.737 -3.429 0.773; C -2.281 -1.999 0.891; C -3.484 -1.797 -0.038; C -2.656 -1.679 2.344; N -1.235 -1.083 0.482; H -2.506 -4.157 1.076; H -0.856 -3.559 1.419; H -1.441 -3.643 -0.266; H -3.201 -1.999 -1.083; H -3.852 -0.762 0.029; H -4.303 -2.479 0.242; H -3.017 -0.643 2.427; H -3.451 -2.357 2.692; H -1.781 -1.797 3.001; H 0.281 -0.527 -1.681; H 1.279 -0.393 1.179; H -0.819 1.570 0.212"}}, {"species": "Nb(NtBu)H3⁺", "spin": "doublet", "⟨S²⟩_in_ωB97M-V": 0.76, "starts_relaxed": {"by the learned potential": 24, "by DFT": 4}, "in_ωB97X-D3(BJ)": {"parts": [{"part": "Nb", "count": 1, "Hirshfeld_charge_e": 0.89, "Hirshfeld_spin": 0.93}, {"part": "NtBu", "count": 1, "distances_Å": {"Nb–N": 1.874}, "Hirshfeld_charge_e": 0.18, "Hirshfeld_spin": 0.06}, {"part": "H", "count": 2, "distances_Å": {"Nb–H": 1.743}, "Hirshfeld_charge_e": -0.11, "Hirshfeld_spin": -0.01}, {"part": "H", "count": 1, "distances_Å": {"Nb–H": 2.666}, "Hirshfeld_charge_e": 0.17, "Hirshfeld_spin": 0.01}], "angles_degrees": {"H–Nb–H": [89, 90, 119], "H–Nb–N": [16, 98, 99]}, "zero_point_energy_eV": 4.117, "atoms_Å": "Nb 0.000 0.000 0.000; C -1.822 -1.682 0.343; C -2.679 -0.417 0.573; C -3.759 -0.295 -0.502; C -3.269 -0.424 1.984; N -1.694 0.676 0.433; H -2.420 -2.604 0.350; H -1.060 -1.842 1.141; H -1.351 -1.717 -0.675; H -3.322 -0.301 -1.512; H -4.316 0.646 -0.376; H -4.478 -1.125 -0.423; H -3.833 0.504 2.163; H -3.963 -1.269 2.107; H -2.479 -0.499 2.747; H 0.824 0.487 1.457; H 0.275 0.906 -1.465; H -2.034 1.621 0.585"}}, {"species": "Nb(NtBu)H3⁻", "spin": "doublet", "⟨S²⟩_in_ωB97M-V": 0.76, "starts_relaxed": {"by the learned potential": 24, "by DFT": 2}, "in_ωB97X-D3(BJ)": {"parts": [{"part": "Nb", "count": 1, "Hirshfeld_charge_e": 0.29, "Hirshfeld_spin": 0.93}, {"part": "NtBu", "count": 1, "distances_Å": {"Nb–N": 1.773}, "Hirshfeld_charge_e": -0.5, "Hirshfeld_spin": -0.01}, {"part": "H", "count": 1, "distances_Å": {"Nb–H": 1.826}, "Hirshfeld_charge_e": -0.25, "Hirshfeld_spin": 0.03}, {"part": "H", "count": 1, "distances_Å": {"Nb–H": 1.838}, "Hirshfeld_charge_e": -0.26, "Hirshfeld_spin": 0.03}, {"part": "H", "count": 1, "distances_Å": {"Nb–H": 1.907}, "Hirshfeld_charge_e": -0.28, "Hirshfeld_spin": 0.01}], "angles_degrees": {"H–Nb–H": [92, 117, 118], "H–Nb–N": [104, 106, 116]}, "zero_point_energy_eV": 3.845, "atoms_Å": "Nb 0.000 0.000 0.000; C -1.682 -3.444 0.701; C -2.294 -2.043 0.887; C -3.541 -1.906 -0.007; C -2.695 -1.850 2.361; N -1.333 -1.048 0.520; H -2.398 -4.243 0.972; H -0.781 -3.540 1.327; H -1.375 -3.577 -0.348; H -3.254 -2.026 -1.064; H -3.978 -0.902 0.113; H -4.307 -2.662 0.244; H -3.125 -0.845 2.503; H -3.437 -2.603 2.683; H -1.803 -1.931 3.001; H 0.546 -0.733 -1.580; H 1.503 -0.606 0.868; H -0.346 1.875 0.003"}}], "notes_on_the_results": {"doubts": ["ωB97M-V is 0.71 eV from CCSD(T) for e⁻ + Nb(NtBu)H3 → NbH3 + NtBu⁺ (rearranged) + 2 e⁻ (and over 0.35 eV for 7 more thresholds), so the main value is unsure.", "CCSD(T) is unsure, since its triples move it by 0.69 eV for Nb(NtBu)H3 → NbH3 + NtBu (and over 0.6 eV for 3 more thresholds).", "The double hybrid lies 0.69 eV outside the other functionals' range for e⁻ + Nb(NtBu)H3 → NbH3⁻ + NtBu⁺ (rearranged) + e⁻ (and over 0.6 eV for 2 more thresholds). Either side may be wrong, as where one determinant describes a species badly.", "NbH3 keeps 1 imaginary mode, of up to 93i cm⁻¹, which pushing the atoms that way didn't remove.", "The methods disagree on the spin of Nb(NtBu)H2⁺: the singlet is lower in B2GP-PLYP-D3(BJ), by up to 0.32 eV. The relaxed Nb(NtBu)H2⁺ is taken as the triplet in every method."]}, "run_times": ["ωB97X-D3(BJ) relaxations of a neutral species, with its vibrations, and its single points in four functionals and with spin–orbit coupling, and its ions at that structure, its Hartree–Fock orbitals and its dipole in small fields, in PySCF, 2 runs (17 to 18 atoms): 966 to 1,083 s each on 8 vCPUs (AMD EPYC).", "CCSD(T) in a quadruple-zeta basis, in PySCF, 12 runs (17 to 18 atoms): 657 to 11,952 s each on 16 vCPUs (AMD EPYC, Intel Xeon).", "search over the ions' shapes, conformers and spins, with the learned potential OrbMol-v2, 4 runs (4 to 18 atoms): 37 to 147 s each on 4 vCPUs (AMD EPYC).", "ωB97X-D3(BJ) relaxations of a cation, with its vibrations, and its single points in four functionals and with spin–orbit coupling, in PySCF, 2 runs (17 to 18 atoms): 576 to 1,070 s each on 8 vCPUs (AMD EPYC).", "ωB97X-D3(BJ) relaxations of an anion, with its vibrations, and its single points in four functionals and with spin–orbit coupling, in PySCF, 2 runs (17 to 18 atoms): 748 to 1,347 s each on 8 vCPUs (AMD EPYC).", "search over shapes, conformers and spins, with the learned potential OrbMol-v2, 2 runs (4 to 14 atoms): 14 to 24 s each on 4 vCPUs (AMD EPYC).", "ωB97X-D3(BJ) relaxations of a neutral species, with its vibrations, and its single points in four functionals and with spin–orbit coupling, and its ions at that structure, its Hartree–Fock orbitals and its dipole in small fields, in PySCF, 3 runs (1 to 14 atoms): 6 to 732 s each on 4 vCPUs (AMD EPYC).", "CCSD(T) in a quadruple-zeta basis, in PySCF, 6 runs (1 to 4 atoms): 4 to 82 s each on 4 vCPUs (AMD EPYC).", "ωB97X-D3(BJ) relaxations of a cation, with its vibrations, and its single points in four functionals and with spin–orbit coupling, in PySCF, 3 runs (1 to 14 atoms): 4 to 588 s each on 4 vCPUs (AMD EPYC).", "ωB97X-D3(BJ) relaxations of an anion, with its vibrations, and its single points in four functionals and with spin–orbit coupling, in PySCF, 3 runs (1 to 14 atoms): 4 to 656 s each on 4 vCPUs (AMD EPYC).", "CCSD(T) in a quadruple-zeta basis, in PySCF, 6 runs (14 atoms): 559 to 909 s each on 8 vCPUs (AMD EPYC, Intel Xeon)."]}